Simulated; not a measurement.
{"formula": "Na3Y3NpSe8", "space_group": "R-3m", "property": "altermagnetism and spin splitting", "method": {"name": "r²SCAN+rVV10", "program": "dft", "known_error": "Its classing of a given order agreed with a second analysis for all 137 antiferromagnets in our tests, so it is as sure as the calculated order and structure."}, "notes": ["These values belong to the calculated collinear order, which may well not be the real one, and another order would have others.", "The values leave out spin–orbit coupling.", "The remaining notes are on the crystal's structure and ground state.", "A partly filled 5f shell has several states in r²SCAN, and a calculation can end in one that is up to 0.1 eV per atom above the lowest, with another gap and another ranking of the magnetic orders.", "The moments on neptunium are the spins alone, without the orbital moment, which opposes the spin and is usually as large or larger. The real moments on neptunium, and their order, may be quite different, or they may vanish.", "r²SCAN puts the filled 5f levels of neptunium too high and the empty ones too low, so the real gap may be much wider than r²SCAN's.", "With spin–orbit coupling a gap in r²SCAN+rVV10 is usually too narrow, so it needn't be nearer the real one than the gap without.", "r²SCAN+rVV10 can choose the wrong magnetic order, or give one to a crystal that really has none."], "caution": "The crystal's structure or ground state is in some doubt; see the notes after the results.", "values": {"is_altermagnet": false, "largest_spin_moment_within_a_sphere_μB": 3.06}, "structure": {"cell": {"a": 8.235, "c": 20.565}, "sites": [["Na", "9d", 0.5, 0, 0.5], ["Y", "9e", 0.5, 0, 0], ["Np", "3a", 0, 0, 0], ["Se", "6c", 0, 0, 0.2555], ["Se", "18h", 0.1653, 0.8347, 0.0767]], "relaxed_in": "r²SCAN+rVV10", "starting_structure": "a calculated one from the Alexandria database"}, "ground_state": {"method": "r²SCAN+rVV10", "program": "dft", "energy_above_hull_meV_per_atom": 25, "magnetic_order": "antiferromagnetic"}, "notes_on_the_results": {"notes": ["In the calculated order, spins are opposed in 2/3 of the Np–Np pairs at 8.23 Å and in 2/3 at 8.34 Å. The real crystal's pattern can be another.", "It isn't an altermagnet, since a translation takes one spin's atoms to the other's, which makes the two spins' bands the same at every k-point. None of the orders that were searched is one.", "The remaining notes are on the crystal's structure and ground state.", "The ground state's band edges weren't searched for again with spin–orbit coupling, so its gap with that may be too wide."]}}